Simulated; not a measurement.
{"formula": "PtInGa2", "space_group": "Cmcm", "property": "plasma frequency and Fermi velocity", "method": {"name": "r²SCAN", "program": "The DFT code and BoltzTraP2 26.3.1", "known_error": "In our tests on 28 metals, its plasma frequencies missed the measured ones by 13% in the median and were mostly too high, most of all in the magnets Fe and FeSn, at 1.7 and 2.6 times the measured."}, "notes": ["BoltzTraP2 interpolated the bands from 684 irreducible k-points. The sums over the Fermi surface are at 300 K, without spin–orbit coupling. The plasma frequency is Drude's, unscreened. All electrons are taken to have one mean free path λ, which isn't calculated. Correlations that make electrons heavier are left out."], "structure": {"cell": {"a": 3.891, "b": 9.246, "c": 8.028}, "sites": [["Pt", "4c", 0, 0.2145, 0.25], ["In", "4c", 0, 0.9278, 0.25], ["Ga", "8f", 0, 0.3605, 0.5409]], "relaxed_in": "r²SCAN", "starting_structure": "a calculated one from the Alexandria database"}, "values": {"plasma_frequency_eV": 5.49, "rms_fermi_velocity_1e5_m_per_s": 9.2, "resistivity_times_mean_free_path_1e-16_ohm_m2": 15.8, "lowest_plasma_frequency_eV": 4.87, "highest_plasma_frequency_eV": 6.14, "resistivity_times_mean_free_path_along_best_axis_1e-16_ohm_m2": 12.9, "resistivity_times_mean_free_path_along_worst_axis_1e-16_ohm_m2": 18.7}, "ground_state": {"method": "r²SCAN", "program": "dft", "energy_above_hull_meV_per_atom": 44, "magnetic_order": "none"}, "notes_on_the_results": {"notes": ["The plasma frequency is 6.14 eV along a, 5.38 along c and 4.87 along b, with a root mean square of 5.49. On their own k-mesh, these sums have 0.25 states per eV and atom at the Fermi level.", "The resistivity times λ is 12.9 × 10⁻¹⁶ Ω m² along a, 17.2 along c and 18.7 along b, with a harmonic mean of 15.8."]}, "run_times": {"this_property": ["r²SCAN single point with band energies (8 atoms, 400 k-points, bands at 118 k-points): 20 s on 4 vCPUs (AMD EPYC).", "r²SCAN single point with band energies, 4 runs (8 atoms, 400 k-points): from 11 s (bands at 684 k-points) to 14 s (bands at 320 k-points) on 16 vCPUs (AMD EPYC), summing to 50 s.", "BoltzTraP2, band interpolation and Boltzmann transport, 3 runs (8 atoms, 4 bands): from 9 s (118 irreducible k-points) to 13 s (684 irreducible k-points) on 4 vCPUs (Intel Xeon), summing to 31 s.", "Together these used 17 vCPU-minutes."]}}